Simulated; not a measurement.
{"formula": "Na2GaBS4", "space_group": "I-4", "property": "spin–orbit splittings at the band edges", "method": {"name": "r²SCAN with spin–orbit coupling", "program": "dft", "known_error": "In our tests on 11 semiconductors with no atom heavier than tellurium, r²SCAN's split-off energies were typically 5% under the measured ones (in Carrier and Wei, arXiv:cond-mat/0403409), while its gaps are usually too narrow, and its spin splittings have had only one test against measurement (Sakano et al., arXiv:1205.3005)."}, "notes": ["The bands, and so the gap, were made self-consistent with spin–orbit coupling, with no atom moved.", "The remaining notes are on the crystal's structure and ground state.", "The gap in r²SCAN is typically 20 to 30% too narrow, by our tests."], "structure": {"cell": {"a": 6.139, "c": 8.336}, "sites": [["Na", "2a", 0, 0, 0], ["Na", "2c", 0, 0.5, 0.25], ["Ga", "2b", 0, 0, 0.5], ["B", "2d", 0, 0.5, 0.75], ["S", "8g", 0.1641, 0.2821, 0.6316]], "relaxed_in": "r²SCAN", "starting_structure": "a calculated one from the Alexandria database"}, "values": {"r²SCAN_gap_without_the_coupling_eV": 3.78, "r²SCAN_gap_with_the_coupling_eV": 3.78, "valence_top_at": "Γ", "conduction_bottom_at": "Γ", "valence_spin_splitting_meV": 0, "valence_spin_splitting_coefficient_α_eV_Å": "under 0.05", "conduction_spin_splitting_meV": 0, "conduction_spin_splitting_coefficient_α_eV_Å": "under 0.05"}, "ground_state": {"method": "r²SCAN", "program": "dft", "energy_above_hull_meV_per_atom": 43, "magnetic_order": "none"}, "notes_on_the_results": {"notes": ["Without the coupling, neither edge is a threefold level that lies clear of the other bands, so no split-off energy is given.", "Spins at the valence edge: the band's two branches lie within 1 meV of each other. Near Γ they have no splitting that is linear in k, or one with a coefficient under 0.05 eV Å. The fit gives about 0.043, which is too small to be resolved here.", "Spins at the conduction edge: the band's two branches lie within 1 meV of each other. Near Γ they have no splitting that is linear in k, or one with a coefficient under 0.05 eV Å. The fit gives about 0.007, which is too small to be resolved here."]}, "run_times": {"this_property": ["r²SCAN+SOC single point with band energies (8 atoms, 4×4×4 k-mesh, with a search for the band edges over many further k-points): 5 s on 16 vCPUs (AMD EPYC)."]}}